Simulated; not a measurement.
{"formula": "Co3AsO8", "space_group": "C2/m", "property": "a calculation that gave no result", "of": {"calculation": "a slab", "settings": {"faces": 3, "most_electrons": 3000, "hybrid_electrons": 1650, "states": true, "thickness": 12, "hybrid": true}, "face": "(1 1 -1)", "cut": "2 of 2"}, "method": {"name": "a slab, for the crystal as relaxed in r²SCAN+U (U = 2.3 eV on Co)", "program": "dft"}, "notes": ["The remaining notes are on the crystal's structure and ground state.", "In our tests on oxides, the gap in r²SCAN with a U missed measured ones by 0.5 eV on average, and was about as often too wide as too narrow.", "r²SCAN+U can choose the wrong magnetic order, or give one to a crystal that really has none.", "With a U, an order of the d orbitals can distort a crystal far more than it really does."], "caution": "Some of these results are doubtful; see the notes after them.", "structure": {"cell": {"a": 9.64, "b": 5.616, "c": 5.621, "beta": 125.65}, "sites": [["Co", "2a", 0, 0, 0], ["Co", "4e", 0.25, 0.25, 0], ["As", "2c", 0, 0, 0.5], ["O", "4i", 0.2351, 0, 0.7544], ["O", "4i", 0.2412, 0, 0.2043], ["O", "8j", 0.012, 0.2224, 0.7547]], "relaxed_in": "r²SCAN+U (U = 2.3 eV on Co)", "starting_structure": "a calculated one, made by putting other elements into a structure from the Materials Project or the Crystallography Open Database and relaxing it with the learned potential PET-OMat"}, "ground_state": {"method": "r²SCAN+U", "program": "dft", "energy_above_hull_meV_per_atom": 139, "magnetic_order": "antiferromagnetic"}, "notes_on_the_results": {"notes": ["Those differ slightly, which adds to the error of any difference between the runs, and can by itself fail a check.", "The slab of (1 1 -1) gave no values. A run needed more time or memory than it was given.", "The remaining notes are on the crystal's structure and ground state.", "The crystal's relaxation began in space group R-3m with 12 atoms in the primitive cell, and didn't keep that symmetry."]}, "run_times": {"this_calculation": ["The learned potential PET-OMat, first guess at the structure, which DFT may not use (24 atoms): 11 s on 4 vCPUs (AMD EPYC).", "The learned potential PET-OMat, screening and relaxations of candidate slabs, 4 runs: from 1.8 min (at most 96 atoms, 1 face) to 4.1 min (at most 200 atoms, 3 faces) on 16 vCPUs, summing to 13 min.", "r²SCAN+U single point, with its SCF unconverged, 3 runs (120 atoms, 9 k-points, spin-polarised, cell with vacuum): 99 min to 2.6 h each on 16 vCPUs, summing to 6.4 h.", "r²SCAN+U single point, with its SCF unconverged, 4 runs (120 atoms, 12 k-points, spin-polarised, cell with vacuum): 21 to 62 min each on 32 vCPUs, summing to 3.0 h.", "r²SCAN+U single point (120 atoms, 9 k-points, spin-polarised, cell with vacuum): 5.0 h on 32 vCPUs (AMD EPYC).", "r²SCAN+U single point, 14 runs (spin-polarised): from 13 s (24 atoms, 72 k-points) to 7.9 min (120 atoms, 15 k-points, cell with vacuum) on 16 vCPUs, summing to 32 min.", "r²SCAN+U relaxation in a fixed cell, 11 runs (spin-polarised): from 51 s (24 atoms, 63 k-points, 6 steps) to 12 min (120 atoms, 12 k-points, cell with vacuum, 7 steps) on 16 vCPUs (AMD EPYC), summing to 57 min.", "r²SCAN+U single point with band energies, 3 runs (120 atoms, spin-polarised, cell with vacuum): from 8.7 min (16 k-points, bands at 20 k-points) to 13 min (15 k-points, bands at 22 k-points) on 16 vCPUs (AMD EPYC), summing to 31 min.", "r²SCAN+U single point with band energies (24 atoms, 36 k-points, bands at 1 k-point, spin-polarised): 57 s on 4 vCPUs (Intel Xeon).", "HSE06 single point with band energies (24 atoms, 36 k-points, bands at 1 k-point, spin-polarised): 1.9 min on 16 vCPUs (AMD EPYC).", "HSE06 single point, with its SCF unconverged, 4 runs (72 atoms, spin-polarised, cell with vacuum): from 22 min to 28 min (both of those: 9 k-points) on 16 vCPUs (AMD EPYC), summing to 1.7 h.", "HSE06 single point, with its SCF unconverged, 2 runs (72 atoms, 6 k-points, spin-polarised, cell with vacuum): 16 to 19 min each on 32 vCPUs (AMD EPYC).", "r²SCAN+U single point, out of memory, 3 runs (120 atoms, spin-polarised, cell with vacuum): from 7 s (9 k-points) to 14 s (12 k-points) on 32 vCPUs, summing to 35 s.", "Together these used 439 vCPU-hours."]}}